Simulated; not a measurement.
{"formula": "Sr3UO6", "space_group": "P2_1/c", "property": "band gap", "method": {"name": "HSE06, without phonons or spin–orbit coupling, but for the values that name the coupling", "program": "dft", "known_error": "In our three tests on gaps that end in an empty f level, HSE06 without spin–orbit coupling lay 0 to 1.1 eV above the measured optical gap."}, "notes": ["The change that spin–orbit coupling makes to the gap is from HSE06 made self-consistent with it.", "Coordinates of k are in the reciprocal axes of the conventional cell.", "The remaining notes are on the crystal's structure and ground state.", "A real form can lie above another if it is made at high pressure or temperature. DFT can also misrank two forms, as r²SCAN puts rutile above anatase, and hcp Co above bcc."], "caution": "The crystal's structure or ground state is in some doubt; see the notes after the results.", "values": {"band_gap_eV": 4.13, "gap_type": "indirect", "valence_top_at": "Γ", "conduction_bottom_at": "zone-boundary point k = (0.5, 0, 0)", "least_direct_gap_eV": 4.17, "least_direct_gap_at": "Γ", "band_gap_with_spin_orbit_eV": 3.81, "least_direct_gap_with_spin_orbit_eV": 3.85}, "structure": {"cell": {"a": 6.007, "b": 6.238, "c": 10.477, "beta": 124.59}, "sites": [["Sr", "2a", 0, 0, 0], ["Sr", "4e", 0.2288, 0.0508, 0.744], ["U", "2d", 0.5, 0, 0.5], ["O", "4e", 0.1671, 0.1768, 0.4487], ["O", "4e", 0.2505, 0.7264, 0.4243], ["O", "4e", 0.3935, 0.061, 0.2749]], "relaxed_in": "r²SCAN", "starting_structure": "a measured one from the Crystallography Open Database"}, "ground_state": {"method": "r²SCAN", "program": "dft", "energy_above_hull_meV_per_atom": 6, "band_gap_eV": 2.47, "band_gap_with_spin_orbit_eV": 2.17, "magnetic_order": "none"}, "notes_on_the_results": {"notes": ["The remaining notes are on the crystal's structure and ground state.", "The crystal lies 6 meV per atom above another structure of this formula, one built by analogy with a form of Ca₃UO₆, in space group R-3."]}, "run_times": {"this_property": ["HSE06 single point with band energies, 2 runs (20 atoms): 42 s (12 k-points, bands at 1 k-point) and 2.8 min (36 k-points, bands at 6 k-points) on 16 vCPUs (AMD EPYC).", "HSE06+SOC single point with band energies (20 atoms, 12 k-points, bands at 1 k-point): 6.3 min on 16 vCPUs (AMD EPYC).", "Together these used 2.6 vCPU-hours."]}}